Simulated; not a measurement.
{"material": "amorphous Si₀.₉Al₀.₁O₁.₉₅ on Si", "family": "amorphous insulators on silicon, germanium and other cubic channels", "design": {"channel": "Si", "host": "Si", "guest": "Al", "share": 0.1, "nitrogen": 0}, "what": "one periodic stack of amorphous Si₀.₉Al₀.₁O₁.₉₅ and Si(001), with two interfaces", "formula": "Al4O100Si127", "method": "A stack is periodic, with two abrupt interfaces on Si(001), and has no native oxide, interlayer, hydrogen or fixed charge. The insulator has just enough extra anions to take the electrons of the faces' cut bonds. The insulator was melted and quenched between the faces by the learned potential PET-MAD, with every mass set to 25 u, under restraints that keep the channel whole, its back bonds free of anions, the anions apart and the film unpolarised. Then r²SCAN relaxed it for up to about eight steps at one k-point, with the channel's inner planes held, and lined up the two sides by the potentials at their atoms. The insulator's edges are medians over 6 cells of the glass alone, which PET-MAD quenched and r²SCAN relaxed. They are from PBE0 with 1/ε∞ of exact exchange, in one snapshot of PET-MAD's zero-point and 300 K vibrations. The channel's edges are HSE06's at r²SCAN's lattice, with the valence edge raised as spin–orbit coupling raises r²SCAN's. The code is our DFT code, but for the channel's lattice and spin–orbit shift and the glass's ε∞, which are VASP's.", "check_against_measurements": {"summary": "This method failed its check, against internal photoemission from one group on 12 channels and photoemission from seven groups on silicon. Between channels, a change in the insulator's conduction edge over the channel's valence edge was 0.68 eV off (root mean square), where 0.5 was allowed and predicting no change gives 0.70. A change of insulator was 0.69 eV off for electrons, against 0.64, and 0.87 for holes, against 0.92. Without silica, both were about twice as far off as predicting no change. Against internal photoemission, the conduction edges of insulators other than silica lay 0.5 eV too low on silicon, on average, and 0.5 eV too high on germanium. Barriers for holes were 0.7 eV too high on average, and Al₂O₃'s and HfO₂'s on silicon 0.9 to 2.3 eV too high. Nine of the alloy channels weren't compared, SiGe among them. The channel's gap, which the barrier for electrons subtracts, is unchecked, as are the density, the permittivity and the bonds.", "properties": {}}, "caveats": ["The potential feels no long-range field, and it sets where the ions near the interface end up, and so the interface's dipole. Melting eight pairs again in r²SCAN moved their mean barriers by up to 0.7 eV, and the standard errors leave that out.", "A stack has a gap if r²SCAN gives it over 0.3 eV at its one k-point. The others are averaged in, and the mean is unsound if they are the majority.", "By our own rule, a cell is partly crystallised if its cations' strongest Bragg peak is over half a perfect crystal's. Glassy ones have 0.15 to 0.4 of it, and some lie between.", "The hybrid's gaps of these glasses can miss those of real films by about 2 eV either way. Silica's is 9.9 eV against a measured 8.9 (Afanas'ev and Stesmans, 2000)."], "against_photoemission": "This very pair wasn't compared. In the check's SiO₂ on Si, the insulator's conduction edge over the channel's valence edge is 0.11 eV below the median of 3 series of measurements (whose values span 0.2 eV), and the barrier for holes is 1.13 eV above the median of 5 series of measurements (whose values span 0.5 eV). This design may miss by another amount.", "this_stack": {"electron_barrier_ev": 3.914, "hole_barrier_ev": 4.285, "r2scan_gap_at_one_k_point_ev": 1.141}, "mean_of_all_stacks": {"electron_barrier_ev": 3.134, "hole_barrier_ev": 5.068, "percent_with_a_gap": 90.0}, "partly_crystallised": false, "strongest_bragg_peak_of_the_cations": 0.203, "mean_atom_of_the_channel_faces": {"bonds_to_insulator_anions": 2.0, "bonds_to_insulator_cations": 0.0, "bonds_along_the_face": 0.0, "share_with_under_four_bonds": 0.0}, "largest_force_left_ev_angstrom": 0.039, "quench_ps": 13.8, "structure_from_learned_potential": {"lattice_angstrom": [[10.88, 0.0, 0.0], [0.0, 10.88, 0.0], [0.0, 0.0, 32.284]], "sites_fractional": [["Si", 0.0266, 0.0084, 0.4141], ["Si", 0.2282, 0.2174, 0.4203], ["Si", 0.9882, 0.4686, 0.423], ["Si", 0.2716, 0.7842, 0.4193], ["Si", 0.4842, 0.9801, 0.4214], ["Si", 0.7723, 0.2726, 0.4228], ["Si", 0.5337, 0.5265, 0.4316], ["Si", 0.734, 0.7407, 0.418], ["Si", 0.1268, 0.3676, 0.3794], ["Si", 0.3806, 0.1248, 0.3798], ["Si", 0.1375, 0.8776, 0.3719], ["Si", 0.377, 0.6207, 0.3866], ["Si", 0.6271, 0.3811, 0.3834], ["Si", 0.8724, 0.1231, 0.3807], ["Si", 0.6232, 0.8768, 0.3775], ["Si", 0.8844, 0.6244, 0.3824], ["Si", 0.9982, 0.2471, 0.3371], ["Si", 0.259, 0.0081, 0.3341], ["Si", 0.0018, 0.7481, 0.337], ["Si", 0.2522, 0.5008, 0.34], ["Si", 0.5039, 0.255, 0.3392], ["Si", 0.7494, 0.0017, 0.3371], ["Si", 0.4961, 0.7451, 0.3385], ["Si", 0.7527, 0.5033, 0.3388], ["Si", 0.125, 0.125, 0.2949], ["Si", 0.375, 0.375, 0.2949], ["Si", 0.125, 0.625, 0.2949], ["Si", 0.375, 0.875, 0.2949], ["Si", 0.625, 0.125, 0.2949], ["Si", 0.875, 0.375, 0.2949], ["Si", 0.625, 0.625, 0.2949], ["Si", 0.875, 0.875, 0.2949], ["Si", 0.0, 0.0, 0.2527], ["Si", 0.25, 0.25, 0.2527], ["Si", 0.0, 0.5, 0.2527], ["Si", 0.25, 0.75, 0.2527], ["Si", 0.5, 0.0, 0.2527], ["Si", 0.75, 0.25, 0.2527], ["Si", 0.5, 0.5, 0.2527], ["Si", 0.75, 0.75, 0.2527], ["Si", 0.125, 0.375, 0.2106], ["Si", 0.375, 0.125, 0.2106], ["Si", 0.125, 0.875, 0.2106], ["Si", 0.375, 0.625, 0.2106], ["Si", 0.625, 0.375, 0.2106], ["Si", 0.875, 0.125, 0.2106], ["Si", 0.625, 0.875, 0.2106], ["Si", 0.875, 0.625, 0.2106], ["Si", 0.0, 0.25, 0.1685], ["Si", 0.25, 0.0, 0.1685], ["Si", 0.0, 0.75, 0.1685], ["Si", 0.25, 0.5, 0.1685], ["Si", 0.5, 0.25, 0.1685], ["Si", 0.75, 0.0, 0.1685], ["Si", 0.5, 0.75, 0.1685], ["Si", 0.75, 0.5, 0.1685], ["Si", 0.125, 0.125, 0.1264], ["Si", 0.375, 0.375, 0.1264], ["Si", 0.125, 0.625, 0.1264], ["Si", 0.375, 0.875, 0.1264], ["Si", 0.625, 0.125, 0.1264], ["Si", 0.875, 0.375, 0.1264], ["Si", 0.625, 0.625, 0.1264], ["Si", 0.875, 0.875, 0.1264], ["Si", 0.9971, 0.0052, 0.0844], ["Si", 0.2497, 0.2543, 0.0843], ["Si", 0.9917, 0.5025, 0.0866], ["Si", 0.2503, 0.7549, 0.0834], ["Si", 0.5058, 0.9956, 0.0855], ["Si", 0.7531, 0.2482, 0.0802], ["Si", 0.492, 0.5019, 0.0836], ["Si", 0.7535, 0.744, 0.0867], ["Si", 0.1125, 0.3826, 0.0453], ["Si", 0.3864, 0.1276, 0.046], ["Si", 0.1282, 0.89, 0.0427], ["Si", 0.3626, 0.6231, 0.0394], ["Si", 0.6184, 0.3789, 0.0418], ["Si", 0.8826, 0.1174, 0.0348], ["Si", 0.6362, 0.8695, 0.0456], ["Si", 0.8676, 0.6174, 0.0424], ["Si", 0.0229, 0.2483, 0.9963], ["Si", 0.2379, 0.0454, 0.0032], ["Si", 0.0048, 0.7461, 0.0088], ["Si", 0.1961, 0.5289, 1.0], ["Si", 0.5079, 0.2423, 0.0002], ["Si", 0.7945, 0.9398, 0.0004], ["Si", 0.5144, 0.7383, 0.0058], ["Si", 0.7097, 0.5252, 0.9986], ["O", 0.6069, 0.4553, 0.7967], ["O", 0.4518, 0.3883, 0.5458], ["O", 0.92, 0.573, 0.7465], ["O", 0.7686, 0.8039, 0.4623], ["O", 0.3291, 0.5751, 0.6001], ["O", 0.3792, 0.8797, 0.4358], ["Si", 0.1599, 0.8738, 0.6187], ["Si", 0.4235, 0.8787, 0.6529], ["Si", 0.0707, 0.2329, 0.7444], ["O", 0.4561, 0.811, 0.9671], ["O", 0.0549, 0.835, 0.6505], ["O", 0.4745, 0.234, 0.606], ["O", 0.9434, 0.4457, 0.5289], ["Si", 0.7946, 0.8915, 0.7174], ["O", 0.9761, 0.683, 0.845], ["O", 0.0989, 0.8456, 0.881], ["O", 0.7034, 0.2229, 0.4643], ["Si", 0.2356, 0.8801, 0.8637], ["O", 0.6009, 0.4638, 0.8807], ["Al", 0.9391, 0.2422, 0.657], ["O", 0.2308, 0.0245, 0.8569], ["O", 0.8816, 0.9832, 0.7431], ["Si", 0.0188, 0.9732, 0.7636], ["O", 0.4673, 0.7679, 0.6223], ["O", 0.3378, 0.8439, 0.8988], ["Si", 0.571, 0.1103, 0.7917], ["O", 0.4606, 0.6182, 0.711], ["O", 0.8092, 0.5781, 0.8883], ["Si", 0.8254, 0.7476, 0.5043], ["O", 0.3982, 0.3063, 0.7635], ["O", 0.8698, 0.1217, 0.6354], ["O", 0.5071, 0.0214, 0.7576], ["O", 0.4656, 0.7922, 0.7781], ["O", 0.0168, 0.2068, 0.8761], ["O", 0.1187, 0.9102, 0.7342], ["O", 0.631, 0.2237, 0.7668], ["Si", 0.5293, 0.88, 0.7448], ["O", 0.9775, 0.2228, 0.7062], ["Si", 0.1952, 0.6196, 0.5835], ["O", 0.1716, 0.1865, 0.984], ["O", 0.5454, 0.5423, 0.6412], ["O", 0.7115, 0.9991, 0.5943], ["Si", 0.7319, 0.4595, 0.9036], ["O", 0.2752, 0.2444, 0.4675], ["Si", 0.9142, 0.4444, 0.7714], ["O", 0.7918, 0.8266, 0.5445], ["Si", 0.5538, 0.4857, 0.5311], ["O", 0.8793, 0.7723, 0.7095], ["O", 0.2061, 0.229, 0.724], ["O", 0.4107, 0.3926, 0.8399], ["Si", 0.3189, 0.584, 0.7237], ["O", 0.4702, 0.8618, 0.6993], ["O", 0.1565, 0.59, 0.5358], ["O", 0.5239, 0.504, 0.4816], ["O", 0.9971, 0.9246, 0.4547], ["O", 0.774, 0.612, 0.5121], ["Si", 0.0789, 0.0157, 0.5488], ["O", 0.6389, 0.1515, 0.6572], ["O", 0.3246, 0.1869, 0.545], ["Si", 0.6336, 0.0671, 0.937], ["Si", 0.4558, 0.2447, 0.5572], ["O", 0.8599, 0.8975, 0.8676], ["Si", 0.9299, 0.5512, 0.8598], ["O", 0.6113, 0.1728, 0.9721], ["O", 0.1207, 0.1161, 0.429], ["O", 0.4002, 0.2932, 0.9695], ["Si", 0.9606, 0.3209, 0.9007], ["O", 0.2172, 0.435, 0.9603], ["O", 0.6335, 0.6357, 0.4289], ["Si", 0.5745, 0.5443, 0.6911], ["Si", 0.0743, 0.827, 0.4829], ["O", 0.704, 0.6106, 0.7017], ["Si", 0.9534, 0.5127, 0.6233], ["Si", 0.5238, 0.4866, 0.8376], ["Si", 0.3706, 0.2751, 0.812], ["O", 0.069, 0.5053, 0.4638], ["O", 0.2437, 0.2413, 0.9071], ["O", 0.9344, 0.0134, 0.558], ["Al", 0.1721, 0.172, 0.863], ["O", 0.1077, 0.137, 0.5222], ["O", 0.5856, 0.4111, 0.7142], ["Si", 0.2183, 0.2319, 0.514], ["O", 0.1282, 0.9017, 0.5215], ["Si", 0.3975, 0.9126, 0.9368], ["Si", 0.7417, 0.0539, 0.6403], ["Si", 0.3334, 0.3016, 0.7185], ["Si", 0.8146, 0.5047, 0.5441], ["Si", 0.7933, 0.9724, 0.5536], ["O", 0.7088, 0.1066, 0.8974], ["O", 0.728, 0.463, 0.954], ["O", 0.0535, 0.115, 0.7747], ["O", 0.6751, 0.8519, 0.7439], ["Si", 0.3788, 0.7013, 0.8043], ["O", 0.1835, 0.7556, 0.4592], ["O", 0.9807, 0.3016, 0.952], ["O", 0.918, 0.5722, 0.6667], ["O", 0.7163, 0.9613, 0.9588], ["O", 0.0162, 0.4573, 0.8876], ["O", 0.1006, 0.6429, 0.9871], ["O", 0.7461, 0.9439, 0.6736], ["O", 0.0368, 0.3614, 0.7676], ["O", 0.289, 0.9856, 0.9614], ["Al", 0.1479, 0.8116, 0.6947], ["O", 0.271, 0.88, 0.6553], ["O", 0.5365, 0.606, 0.5613], ["O", 0.198, 0.7674, 0.5869], ["O", 0.314, 0.6004, 0.774], ["O", 0.2302, 0.2486, 0.8205], ["O", 0.6892, 0.4236, 0.5411], ["O", 0.2757, 0.7863, 0.8266], ["O", 0.4542, 0.016, 0.6376], ["O", 0.1655, 0.3645, 0.525], ["O", 0.7395, 0.0362, 0.5125], ["O", 0.8791, 0.3714, 0.437], ["O", 0.6767, 0.0349, 0.8154], ["Si", 0.4699, 0.6235, 0.6067], ["O", 0.7958, 0.3765, 0.7524], ["O", 0.5444, 0.0393, 0.463], ["Si", 0.6486, 0.3671, 0.758], ["O", 0.4682, 0.6254, 0.8363], ["O", 0.2194, 0.6737, 0.7035], ["Si", 0.2632, 0.2952, 0.9508], ["O", 0.9723, 0.7303, 0.4987], ["O", 0.5602, 0.1784, 0.53], ["O", 0.5014, 0.011, 0.9244], ["O", 0.6146, 0.6376, 0.9897], ["O", 0.8457, 0.5519, 0.5904], ["O", 0.301, 0.4434, 0.7069], ["Si", 0.6351, 0.1197, 0.4922], ["Al", 0.7616, 0.0154, 0.8583], ["O", 0.1473, 0.0019, 0.5935], ["O", 0.9036, 0.841, 0.9865], ["O", 0.9589, 0.3666, 0.6274], ["O", 0.4144, 0.2251, 0.6845], ["Si", 0.4922, 0.1579, 0.6482], ["O", 0.8123, 0.3364, 0.8943], ["O", 0.0892, 0.56, 0.6115], ["Si", 0.8514, 0.6283, 0.7062], ["Si", 0.0812, 0.4799, 0.5132], ["Si", 0.9822, 0.8314, 0.8501], ["O", 0.8912, 0.473, 0.8195], ["O", 0.0113, 0.8953, 0.8061], ["O", 0.4667, 0.1633, 0.8229]]}, "structure_after_r2scan": {"lattice_angstrom": [[10.88, 0.0, 0.0], [0.0, 10.88, 0.0], [0.0, 0.0, 32.284]], "sites_fractional": [["Si", 0.0224, 0.0103, 0.4119], ["Si", 0.226, 0.2159, 0.4195], ["Si", 0.9824, 0.4717, 0.4212], ["Si", 0.2667, 0.7866, 0.4188], ["Si", 0.482, 0.9797, 0.4197], ["Si", 0.768, 0.276, 0.4207], ["Si", 0.5316, 0.5291, 0.429], ["Si", 0.733, 0.7411, 0.4164], ["Si", 0.1257, 0.3695, 0.3798], ["Si", 0.3795, 0.1261, 0.3792], ["Si", 0.1345, 0.8785, 0.371], ["Si", 0.3726, 0.6224, 0.3865], ["Si", 0.6245, 0.3839, 0.3816], ["Si", 0.8684, 0.1245, 0.38], ["Si", 0.6217, 0.8771, 0.3765], ["Si", 0.8822, 0.6259, 0.3811], ["Si", 0.9982, 0.2474, 0.3371], ["Si", 0.2586, 0.0078, 0.3337], ["Si", 0.0011, 0.7481, 0.3361], ["Si", 0.2512, 0.5005, 0.3395], ["Si", 0.5035, 0.2548, 0.3382], ["Si", 0.7485, 0.0014, 0.3363], ["Si", 0.4947, 0.7445, 0.3381], ["Si", 0.7522, 0.5039, 0.3377], ["Si", 0.125, 0.125, 0.2949], ["Si", 0.375, 0.375, 0.2949], ["Si", 0.125, 0.625, 0.2949], ["Si", 0.375, 0.875, 0.2949], ["Si", 0.625, 0.125, 0.2949], ["Si", 0.875, 0.375, 0.2949], ["Si", 0.625, 0.625, 0.2949], ["Si", 0.875, 0.875, 0.2949], ["Si", 0.0, 0.0, 0.2527], ["Si", 0.25, 0.25, 0.2527], ["Si", 0.0, 0.5, 0.2527], ["Si", 0.25, 0.75, 0.2527], ["Si", 0.5, 0.0, 0.2527], ["Si", 0.75, 0.25, 0.2527], ["Si", 0.5, 0.5, 0.2527], ["Si", 0.75, 0.75, 0.2527], ["Si", 0.125, 0.375, 0.2106], ["Si", 0.375, 0.125, 0.2106], ["Si", 0.125, 0.875, 0.2106], ["Si", 0.375, 0.625, 0.2106], ["Si", 0.625, 0.375, 0.2106], ["Si", 0.875, 0.125, 0.2106], ["Si", 0.625, 0.875, 0.2106], ["Si", 0.875, 0.625, 0.2106], ["Si", 0.0, 0.25, 0.1685], ["Si", 0.25, 0.0, 0.1685], ["Si", 0.0, 0.75, 0.1685], ["Si", 0.25, 0.5, 0.1685], ["Si", 0.5, 0.25, 0.1685], ["Si", 0.75, 0.0, 0.1685], ["Si", 0.5, 0.75, 0.1685], ["Si", 0.75, 0.5, 0.1685], ["Si", 0.125, 0.125, 0.1264], ["Si", 0.375, 0.375, 0.1264], ["Si", 0.125, 0.625, 0.1264], ["Si", 0.375, 0.875, 0.1264], ["Si", 0.625, 0.125, 0.1264], ["Si", 0.875, 0.375, 0.1264], ["Si", 0.625, 0.625, 0.1264], ["Si", 0.875, 0.875, 0.1264], ["Si", 0.9987, 0.0037, 0.0841], ["Si", 0.2503, 0.2539, 0.084], ["Si", 0.9918, 0.5018, 0.0861], ["Si", 0.2512, 0.754, 0.0832], ["Si", 0.5065, 0.9952, 0.0853], ["Si", 0.7541, 0.2468, 0.08], ["Si", 0.4933, 0.4999, 0.0833], ["Si", 0.7531, 0.7436, 0.0861], ["Si", 0.114, 0.3826, 0.0445], ["Si", 0.3866, 0.1264, 0.0452], ["Si", 0.1287, 0.8881, 0.0421], ["Si", 0.3634, 0.6214, 0.0392], ["Si", 0.62, 0.3764, 0.0408], ["Si", 0.884, 0.1163, 0.0341], ["Si", 0.6356, 0.8694, 0.0447], ["Si", 0.8667, 0.6156, 0.0414], ["Si", 0.0254, 0.2482, 0.9957], ["Si", 0.2391, 0.0431, 0.0022], ["Si", 0.0047, 0.7445, 0.0081], ["Si", 0.1964, 0.5292, 0.999], ["Si", 0.5088, 0.2396, 0.999], ["Si", 0.7954, 0.9389, 0.9994], ["Si", 0.5147, 0.736, 0.0055], ["Si", 0.7084, 0.5241, 0.9971], ["O", 0.604, 0.451, 0.7929], ["O", 0.4472, 0.3914, 0.544], ["O", 0.9083, 0.5766, 0.7457], ["O", 0.7706, 0.8046, 0.4602], ["O", 0.3217, 0.5844, 0.5969], ["O", 0.3755, 0.8815, 0.4343], ["Si", 0.1549, 0.8812, 0.6164], ["Si", 0.4198, 0.8807, 0.65], ["Si", 0.063, 0.232, 0.7403], ["O", 0.4503, 0.807, 0.9675], ["O", 0.051, 0.8406, 0.6481], ["O", 0.4753, 0.2361, 0.6037], ["O", 0.9403, 0.4425, 0.5274], ["Si", 0.7956, 0.8876, 0.7118], ["O", 0.9721, 0.6781, 0.8404], ["O", 0.0984, 0.8373, 0.8768], ["O", 0.6926, 0.2294, 0.4613], ["Si", 0.2366, 0.8761, 0.8623], ["O", 0.6035, 0.4578, 0.8772], ["Al", 0.9441, 0.2455, 0.6514], ["O", 0.2311, 0.021, 0.8571], ["O", 0.8821, 0.9754, 0.7388], ["Si", 0.0177, 0.9719, 0.7603], ["O", 0.4646, 0.7721, 0.6187], ["O", 0.3343, 0.8375, 0.8985], ["Si", 0.5714, 0.1085, 0.788], ["O", 0.4539, 0.6166, 0.7072], ["O", 0.8093, 0.5736, 0.8859], ["Si", 0.8214, 0.7536, 0.5039], ["O", 0.3926, 0.3037, 0.7608], ["O", 0.8603, 0.1358, 0.6295], ["O", 0.5065, 0.0168, 0.755], ["O", 0.471, 0.7855, 0.7744], ["O", 0.0201, 0.2047, 0.8755], ["O", 0.1198, 0.9131, 0.7308], ["O", 0.6266, 0.2208, 0.7612], ["Si", 0.5298, 0.8767, 0.7412], ["O", 0.9737, 0.2206, 0.701], ["Si", 0.1873, 0.6305, 0.5815], ["O", 0.1728, 0.185, 0.9829], ["O", 0.5379, 0.5434, 0.6373], ["O", 0.7026, 0.0082, 0.5915], ["Si", 0.7322, 0.4553, 0.9018], ["O", 0.2736, 0.2351, 0.467], ["Si", 0.908, 0.4441, 0.7685], ["O", 0.7677, 0.832, 0.5418], ["Si", 0.5491, 0.4879, 0.5286], ["O", 0.8759, 0.7664, 0.7017], ["O", 0.1997, 0.2267, 0.721], ["O", 0.4103, 0.3888, 0.837], ["Si", 0.3131, 0.5834, 0.7211], ["O", 0.4671, 0.8615, 0.6961], ["O", 0.1453, 0.5962, 0.5347], ["O", 0.5199, 0.5033, 0.479], ["O", 0.9918, 0.9272, 0.4525], ["O", 0.7792, 0.6144, 0.5104], ["Si", 0.0733, 0.0248, 0.5475], ["O", 0.6321, 0.151, 0.6566], ["O", 0.3145, 0.1936, 0.5456], ["Si", 0.6328, 0.0624, 0.9351], ["Si", 0.4492, 0.2478, 0.5554], ["O", 0.8594, 0.8941, 0.863], ["Si", 0.9286, 0.5467, 0.8569], ["O", 0.609, 0.1701, 0.9695], ["O", 0.1163, 0.1171, 0.4273], ["O", 0.4018, 0.2937, 0.9687], ["Si", 0.963, 0.3194, 0.8996], ["O", 0.2188, 0.436, 0.959], ["O", 0.6322, 0.6378, 0.4282], ["Si", 0.5679, 0.5434, 0.6873], ["Si", 0.0721, 0.8382, 0.4828], ["O", 0.6971, 0.61, 0.6974], ["Si", 0.9541, 0.5107, 0.6212], ["Si", 0.5243, 0.4815, 0.8347], ["Si", 0.3691, 0.2711, 0.8096], ["O", 0.0561, 0.5187, 0.4623], ["O", 0.2481, 0.2419, 0.9062], ["O", 0.9299, 0.0017, 0.5556], ["Al", 0.1756, 0.1699, 0.8631], ["O", 0.093, 0.1538, 0.5239], ["O", 0.5804, 0.4098, 0.7101], ["Si", 0.2117, 0.2372, 0.5131], ["O", 0.1348, 0.9231, 0.5173], ["Si", 0.395, 0.9078, 0.9362], ["Si", 0.7373, 0.061, 0.6373], ["Si", 0.3263, 0.3005, 0.7163], ["Si", 0.8126, 0.505, 0.5424], ["Si", 0.7844, 0.9767, 0.5513], ["O", 0.7041, 0.1003, 0.8943], ["O", 0.7246, 0.4613, 0.9521], ["O", 0.0443, 0.1155, 0.771], ["O", 0.6751, 0.8492, 0.7379], ["Si", 0.3816, 0.6992, 0.8016], ["O", 0.178, 0.7612, 0.4589], ["O", 0.9838, 0.301, 0.9509], ["O", 0.91, 0.5483, 0.6667], ["O", 0.7204, 0.9612, 0.9571], ["O", 0.0167, 0.4551, 0.8849], ["O", 0.1014, 0.6428, 0.9855], ["O", 0.7518, 0.9473, 0.6686], ["O", 0.0309, 0.3628, 0.7622], ["O", 0.2874, 0.986, 0.9594], ["Al", 0.1451, 0.8122, 0.6917], ["O", 0.2675, 0.8803, 0.6524], ["O", 0.5304, 0.6101, 0.5578], ["O", 0.1911, 0.7788, 0.5828], ["O", 0.3114, 0.6018, 0.7713], ["O", 0.2299, 0.2424, 0.8191], ["O", 0.6851, 0.4276, 0.5386], ["O", 0.2829, 0.7882, 0.8243], ["O", 0.4475, 0.0183, 0.6345], ["O", 0.1683, 0.3755, 0.5187], ["O", 0.7403, 0.0501, 0.5107], ["O", 0.8751, 0.3734, 0.4356], ["O", 0.6802, 0.0363, 0.8113], ["Si", 0.4643, 0.6278, 0.6032], ["O", 0.7915, 0.3758, 0.7481], ["O", 0.5456, 0.0363, 0.461], ["Si", 0.6444, 0.3648, 0.7537], ["O", 0.4702, 0.6209, 0.833], ["O", 0.2138, 0.6729, 0.7005], ["Si", 0.2651, 0.296, 0.9501], ["O", 0.97, 0.7506, 0.5035], ["O", 0.5481, 0.1803, 0.5263], ["O", 0.5021, 0.0017, 0.9232], ["O", 0.6148, 0.6376, 0.9876], ["O", 0.8434, 0.5488, 0.5892], ["O", 0.2938, 0.4425, 0.7049], ["Si", 0.6298, 0.1244, 0.4898], ["Al", 0.7593, 0.0112, 0.8552], ["O", 0.1407, 0.0114, 0.5925], ["O", 0.9035, 0.8392, 0.9855], ["O", 0.9776, 0.3653, 0.6208], ["O", 0.4063, 0.2264, 0.6814], ["Si", 0.4868, 0.1592, 0.646], ["O", 0.8142, 0.3326, 0.8933], ["O", 0.0822, 0.5786, 0.6116], ["Si", 0.8446, 0.6227, 0.7032], ["Si", 0.0748, 0.4858, 0.5109], ["Si", 0.9816, 0.8263, 0.8459], ["O", 0.8885, 0.4657, 0.8172], ["O", 0.0127, 0.8914, 0.8022], ["O", 0.4677, 0.1608, 0.8194]]}, "definitions": "The barrier for holes is the channel's valence edge less the insulator's, and that for electrons is the insulator's conduction edge less the channel's. By our own rule, the glass's valence edge passes over one filled level for every 20 anions, which in oxides usually puts it 0.2 to 0.7 eV under the highest, and with nitrogen can put it further. Its conduction edge passes over up to as many empty levels that are spread over fewer than ten atoms.", "run_times": ["r²SCAN and HSE06 on the channel's crystal in our DFT code (8 atoms): 26 s on 16 vCPUs (Intel Xeon).", "melt, quench and vibrations of the glass with PET-MAD, 6 runs (118 atoms): 2,426 to 2,746 s each on 4 vCPUs (AMD EPYC).", "r²SCAN relaxation of the glass in our DFT code, 6 runs (118 atoms): 82 to 181 s each on 16 vCPUs (AMD EPYC, Intel Xeon).", "levels of the glass in our DFT code, once with HSE06 and twice with dielectric-dependent PBE0, 6 runs (118 atoms): 219 to 574 s each on 16 vCPUs (AMD EPYC, Intel Xeon).", "melt and quench of the insulator on the channel with PET-MAD, 10 runs (231 atoms): 1,100 to 1,548 s each on 16 vCPUs (AMD EPYC).", "r²SCAN relaxation of the stack in our DFT code, 10 runs (231 atoms): 100 to 411 s each on 16 vCPUs (AMD EPYC, Intel Xeon)."]}